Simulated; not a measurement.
{"formula": "SrYIr4", "space_group": "F-43m", "property": "Mössbauer parameters", "of": {"nucleus": "193Ir"}, "method": {"name": "r²SCAN", "program": "dft", "known_error": "These runs use's own PAW data, which differ from the ground state's."}, "notes": ["Spin–orbit coupling is left out, which can move the gradients at and beside Ir. In our tests it moved some heavy elements' by next to nothing, and Bi's in Bi₂Se₃ by over half."], "structure": {"cell": {"a": 7.613}, "sites": [["Sr", "4a", 0, 0, 0], ["Y", "4c", 0.25, 0.25, 0.25], ["Ir", "16e", 0.6249, 0.6249, 0.6249]], "relaxed_in": "r²SCAN", "starting_structure": "a calculated one from the Alexandria database"}, "values": {"sites": {"Ir": {"isomer_shift_mm_per_s": 1.14, "quadrupole_splitting_mm_per_s": -3.25, "Vzz_1e21_V_per_m2": -21.1, "asymmetry": 0, "Vzz_axis": "along ⟨111⟩"}}}, "ground_state": {"method": "r²SCAN", "program": "dft", "energy_above_hull_meV_per_atom": 40, "magnetic_order": "none"}, "notes_on_the_results": {"notes": ["The parameters are for atoms at rest. Velocities are for the γ ray of 73 keV. The splitting has the sign of eQVzz, for the ground level's tabulated quadrupole moment Q of +751 mb (Stone, IAEA, INDC(NDS)-0833, 2021).", "By Löwdin's projections in the DFT code, Ir's d orbitals hold 7.99 electrons, and dxy + dx²−y² − (dxz + dyz)/2 − dz² is +0.32, with z along the axis of Vzz. These counts move charge from anions to cations, so they compare only between sites with like neighbours, and to about 0.03 electron. A positive imbalance makes Vzz more positive, but uneven p orbitals, which aren't counted, often outweigh it.", "The isomer shift is against Ir metal, from the density at the nucleus by a straight line that is fitted to the measured shifts of 7 sites. So few sites make the known error itself unsure, and five of them are complex ions, which we calculated in salts of our own choice."]}, "run_times": {"this_property": ["r²SCAN single point with electric field gradients (6 atoms, 15×15×15 k-mesh): 22 s on 4 vCPUs (Intel Xeon).", "r²SCAN single point with electric field gradients on a coarser k-mesh as a check (6 atoms, 12×12×12 k-mesh): 47 s on 4 vCPUs (Intel Xeon).", "r²SCAN single point (6 atoms, 9×9×9 k-mesh): 11 s on 4 vCPUs (AMD EPYC).", "Together these used 5.3 vCPU-minutes."]}}